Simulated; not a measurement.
{"formula": "Cu2V3W(PO4)6", "space_group": "P1", "property": "relaxed structure and formation energy", "method": {"name": "r²SCAN+U (U = 1 eV on V and 3 eV on W)", "program": "dft", "known_error": "On oxides and halides with a U in our tests, it missed measured formation enthalpies by 0.03 eV per atom and volumes by 1% on average. Its competing phases and elements may have used any of our builds. Put on one zero, their energies agreed within 0.13 meV per atom in nine of ten, but about one magnetic run in fifty ended in another state."}, "notes": ["A learned potential took the relaxation's first steps, and DFT finished it. No distortion of lower symmetry was looked for, except any that an order of spins or orbitals brings, so the crystal may be unstable against one.", "The values with spin–orbit coupling rest on a further run, with no atom moved and the spins started along c. All the others leave it out.", "The hull is built from a list of measured and predicted phases of these elements, in the same method. Most of those were relaxed by a learned potential and then loosely by DFT, which in a few left the potential's cell as it was.", "The energies of the metals with a U, and of O₂, F₂ and Cl₂, each have a shift that is fitted to measured formation enthalpies.", "The states at the Fermi level are averaged over about 0.1 eV.", "A label such as Cu1 counts that element's sites, in the structure's order.", "The formation energy is relative to fcc Cu, V's fitted energy, W's fitted energy, black P (measured enthalpies usually start from red P or else from white P, which lies higher) and O₂'s fitted energy.", "r²SCAN binds monovalent Cu in oxides too weakly against divalent Cu and the metal, by about 0.1 eV for each Cu atom in our test against measurement. So it makes Cu₂O unstable against CuO and Cu, though the real one is stable.", "The formation energy isn't corrected for spin–orbit coupling.", "The magnetic orders were compared without spin–orbit coupling, which is strong on W, and can change which is lowest.", "r²SCAN+U can choose the wrong magnetic order, or give one to a crystal that really has none.", "With a U, an order of the d orbitals can distort a crystal far more than it really does."], "caution": "Some of these results are doubtful; see the notes after them.", "structure": {"cell": {"a": 8.517, "b": 8.544, "c": 8.61, "alpha": 90.37, "beta": 119.41, "gamma": 119.29}, "sites": [["Cu", "1a", 0, 0, 0], ["Cu", "1a", 0.1486, 0.3899, 0.6996], ["V", "1a", 0.4402, 0.8159, 0.8224], ["V", "1a", 0.4539, 0.3119, 0.3328], ["V", "1a", 0.8658, 0.9567, 0.5499], ["W", "1a", 0.8791, 0.4744, 0.0606], ["P", "1a", 0.3614, 0.1474, 0.925], ["P", "1a", 0.3779, 0.6345, 0.1567], ["P", "1a", 0.6534, 0.1358, 0.6495], ["P", "1a", 0.6526, 0.6373, 0.7283], ["P", "1a", 0.9415, 0.1357, 0.2271], ["P", "1a", 0.9423, 0.6209, 0.4515], ["O", "1a", 0.1207, 0.6099, 0.6185], ["O", "1a", 0.1434, 0.1495, 0.2574], ["O", "1a", 0.1573, 0.6039, 0.1066], ["O", "1a", 0.1953, 0.168, 0.7566], ["O", "1a", 0.3055, 0.1234, 0.0734], ["O", "1a", 0.3599, 0.4508, 0.1773], ["O", "1a", 0.3654, 0.981, 0.8743], ["O", "1a", 0.3798, 0.6613, 0.9827], ["O", "1a", 0.4655, 0.6164, 0.7315], ["O", "1a", 0.5026, 0.1502, 0.4667], ["O", "1a", 0.5176, 0.9443, 0.6624], ["O", "1a", 0.5561, 0.7993, 0.3367], ["O", "1a", 0.5714, 0.4903, 0.5648], ["O", "1a", 0.589, 0.3341, 0.0087], ["O", "1a", 0.7277, 0.4298, 0.3711], ["O", "1a", 0.7582, 0.2989, 0.8211], ["O", "1a", 0.7624, 0.9743, 0.035], ["O", "1a", 0.8095, 0.8423, 0.7378], ["O", "1a", 0.8122, 0.6378, 0.924], ["O", "1a", 0.8471, 0.159, 0.6506], ["O", "1a", 0.9229, 0.1008, 0.3891], ["O", "1a", 0.9428, 0.7891, 0.5085], ["O", "1a", 0.9577, 0.3204, 0.2113], ["O", "1a", 0.9792, 0.6435, 0.2903]], "relaxed_in": "r²SCAN+U (U = 1 eV on V and 3 eV on W)", "before_relaxation": {"source": "a calculated one from the Materials Project", "space_group": "R3", "cell": {"a": 8.687, "c": 21.327}, "sites": [["Cu", "3a", 0, 0, 0], ["Cu", "3a", 0, 0, 0.4961], ["V", "3a", 0, 0, 0.139], ["V", "3a", 0, 0, 0.354], ["V", "3a", 0, 0, 0.6385], ["W", "3a", 0, 0, 0.854], ["P", "9b", 0.0054, 0.2894, 0.2464], ["P", "9b", 0.0405, 0.6668, 0.4113], ["O", "9b", 0.008, 0.1953, 0.1863], ["O", "9b", 0.0079, 0.8135, 0.6869], ["O", "9b", 0.0221, 0.1899, 0.9137], ["O", "9b", 0.0239, 0.8355, 0.4148], ["O", "9b", 0.1438, 0.6738, 0.4726], ["O", "9b", 0.1459, 0.471, 0.9728], ["O", "9b", 0.1684, 0.4796, 0.2448], ["O", "9b", 0.1686, 0.6897, 0.7448]]}}, "values": {"formation_energy_eV_per_atom": -2.294, "energy_above_hull_meV_per_atom": 31, "band_gap_eV": 0.0, "states_at_fermi_level_per_eV_per_atom": 0.29, "unenhanced_sommerfeld_coefficient_mJ_per_K2_per_mol_of_atoms": 0.69, "density_g_per_cm3": 3.81, "volume_Å3_per_atom": 12.51, "magnetic_order": "ferrimagnetic", "kind_of_order_is_decided_in_this_method": false, "net_moment_μB_per_formula_unit": 5.0, "band_gap_with_spin_orbit_eV": 0.0, "states_at_fermi_level_with_spin_orbit_per_eV_per_atom": 0.29, "dimensions_of_bonding": 3, "is_polar": true, "nearest_neighbours_Å": {"P–O": 1.49, "V–O": 1.87, "W–O": 1.87, "Cu–O": 1.94}, "neighbours": {"Cu1": "5 O (4 at 1.94 to 2.10 and 1 at 2.58 Å)", "Cu2": "6 O at 2.09 to 2.68 Å", "V1 and V3": "6 O at 1.93 to 2.10 Å [VO₆ octahedron, angles 78 to 98°]", "V2": "6 O at 1.87 to 2.09 Å [VO₆ octahedron, uneven bonds, angles 80 to 97°]", "W": "6 O at 1.87 to 1.98 Å [WO₆ octahedron]", "P1, P2, P3, P4, P5 and P6": "4 O at 1.49 to 1.58 Å", "O1, O2, O4, O5, O17, O18 and O20": "1 P at 1.54 to 1.57 Å, 1 V at 2.01 to 2.10 Å and 1 Cu at 1.94 to 2.15 Å", "O3, O14, O16, O23 and O24": "1 P at 1.53 to 1.58 Å and 1 W at 1.87 to 1.98 Å (P–O–W 137 to 170°)", "O6, O7, O10, O11, O12, O13, O15 and O22": "1 P at 1.49 to 1.52 Å and 1 V at 1.87 to 1.97 Å (P–O–V 143 to 174°)", "O8 and O9": "1 P at 1.52 to 1.53 Å, 1 V at 1.99 to 2.02 Å (P–O–V 130 to 153°) and 1 Cu at 2.29 to 2.44 Å", "O19": "1 P at 1.56 Å, 1 W at 1.95 Å (P–O–W 143°) and 1 Cu at 2.58 Å", "O21": "1 P at 1.50 Å, 1 V at 1.94 Å (P–O–V 157°) and 1 Cu at 2.68 Å"}, "shortest_distances_of_other_pairs_Å": {"Cu–P": 2.63, "Cu–V": 3.01}, "lowest_mixture_of_other_formulas": [{"formula": "CuV2(P2O7)2", "space_group": "P2_1/c", "share_of_atoms": 0.583, "formation_energy_eV_per_atom": -2.378, "structure_is_by_analogy": true}, {"formula": "VPO4", "space_group": "Cmcm", "share_of_atoms": 0.167, "formation_energy_eV_per_atom": -2.574, "structure_is_from": "the Materials Project"}, {"formula": "W3O7(PO4)", "space_group": "P2_12_12_1", "share_of_atoms": 0.139, "formation_energy_eV_per_atom": -2.272, "structure_is_from": "the Materials Project"}, {"formula": "Cu2P2O7", "space_group": "C2/c", "share_of_atoms": 0.102, "formation_energy_eV_per_atom": -1.905, "structure_is_from": "the Materials Project"}, {"formula": "Cu", "share_of_atoms": 0.009}], "energy_above_that_mixture_meV_per_atom": 31}, "notes_on_the_results": {"notes": ["The crystal's relaxation moved far from the starting structure.", "The crystal's relaxation began in space group R3 with 36 atoms in the primitive cell, and didn't keep that symmetry.", "Through its 5 O, Cu1 shares edges with 1 V and 2 P, and corners with 2 V, 1 W and 1 P. Through its 6 O, Cu2 shares faces with 2 V, and corners with 6 P. Through their 6 O, V1 and V3 each share a face with 1 Cu, and corners with 1 Cu and 6 P. Through its 6 O, V2 shares an edge with 1 Cu, and corners with 6 P. Through its 6 O, W shares corners with 1 Cu and 6 P. Through its 4 O, P1 shares corners with 2 Cu, 3 V and 1 W. Through their 4 O, P2, P3 and P6 each share corners with 1 Cu, 3 V and 1 W. Through their 4 O, P4 and P5 each share an edge with 1 Cu, and corners with 1 Cu, 3 V and 1 W.", "No other structure of this formula was found to lie lower.", "The magnetic order is undecided, since the lowest states are too close to rank with confidence.", "Occupations of the d shells' natural orbitals, out of 1 for each spin, with U = 1 eV on V and 3 eV on W: V2, majority 0.98, 0.71, 0.28, 0.21, 0.18 and minority 0.24, 0.20, 0.13, 0.10, 0.07; V3, majority 0.98, 0.95, 0.23, 0.21, 0.15 and minority 0.20, 0.19, 0.10, 0.07 × 2; V1, majority 0.97, 0.92, 0.24, 0.21, 0.15 and minority 0.21, 0.19, 0.11, 0.07 × 2; W, majority 0.92, 0.36, 0.34, 0.30, 0.29 and minority 0.34, 0.33, 0.26 × 2, 0.19.", "The electrons with a U may settle in several states, and this is the lowest that a search found in this cell. The orbitals with a U have less symmetry than the starting structure, and the atoms were free to follow.", "Its Fermi level lies about 0.3 eV below a gap of about 0.8 eV, with 2 holes between them for every 36 atoms.", "The crystal comes out as a metal with its U, which suits insulators: a U favours moments, and an order of charges or orbitals that would open a gap can be missed."]}, "run_times": {"relaxation_and_ground_state": ["The learned potential PET-OMat, first guess at the structure, which DFT may not use (36 atoms): 12 s on 4 vCPUs (Intel Xeon).", "r²SCAN+U single point (36 atoms, 3×3×3 k-mesh, spin-polarised): 83 s on 16 vCPUs (AMD EPYC).", "r²SCAN+U search for the lowest filling of the orbitals, 4 runs (36 atoms, spin-polarised, light settings): from 1.8 min to 16 min (both of those: 8 k-points) on 4 vCPUs (AMD EPYC), summing to 47 min.", "r²SCAN+U single point, 123 runs: from 26 s (36 atoms, 4×4×4 k-mesh, light settings) to 9.4 min (72 atoms, 108 k-points, spin-polarised) on 16 vCPUs (AMD EPYC), summing to 2.9 h.", "r²SCAN+U relaxation, 10 runs (spin-polarised): from 5.4 min (72 atoms, 48 k-points, 7 steps) to 25 min (36 atoms, 108 k-points, 31 steps) on 16 vCPUs (AMD EPYC), summing to 2.2 h.", "r²SCAN+U single point with band energies, 2 runs (36 atoms, 6×6×6 k-mesh, spin-polarised): 3.8 min (bands at 44 k-points) and 4.2 min (bands at 260 k-points) on 16 vCPUs (AMD EPYC).", "r²SCAN+U single point with density of states (36 atoms, 60 k-points, 480-point k-mesh for the density of states, spin-polarised): 2.9 min on 16 vCPUs (AMD EPYC).", "r²SCAN+U+SOC single point with density of states (36 atoms, 60 k-points, 480-point k-mesh for the density of states): 11 min on 16 vCPUs (AMD EPYC).", "Together these used 90 vCPU-hours."]}}